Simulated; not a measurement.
{"formula": "HgMnGa4Se8", "space_group": "C2", "property": "electric field gradients and quadrupole couplings", "method": {"name": "r²SCAN+rVV10", "program": "dft", "known_error": "These runs use the DFT code's usual PAW data, as the ground state did."}, "notes": ["The gradients are for atoms at rest. Vzz is the tensor's principal value of largest size. A coupling is the size of eQVzz/h, for the isotope's tabulated quadrupole moment Q (Stone, IAEA, INDC(NDS)-0833, 2021). A site's number counts its element's sites in the structure's order.", "Spin–orbit coupling is left out, which can move the gradients at and beside Hg. In our tests it moved some heavy elements' by next to nothing, and Bi's in Bi₂Se₃ by over half.", "We haven't compared a gradient at Hg with measurement, so the known error doesn't cover it.", "The gradients are those of the magnetic state, whose order, uneven filling of the orbitals or slight distortion can give a site a gradient or an asymmetry that the structure's symmetry forbids. Where it makes a site's atoms differ, the largest is given. An NQR line leaves out the hyperfine field of that order, which would split it.", "The remaining notes are on the crystal's structure and ground state.", "Without a U, the gap in r²SCAN+rVV10 of a compound with moments on an open d shell can be several times too narrow.", "With spin–orbit coupling a gap in r²SCAN+rVV10 is usually too narrow, so it needn't be nearer the real one than the gap without.", "r²SCAN+rVV10 can choose the wrong magnetic order, or give one to a crystal that really has none."], "caution": "The crystal's structure or ground state is in some doubt; see the notes after the results.", "values": {"sites": {"Hg": {"Vzz_1e21_V_per_m2": 2.57, "asymmetry": 0.26, "Vzz_axis": "along b", "isotope": "201Hg", "quadrupole_coupling_size_MHz": 24.1, "highest_NQR_line_MHz": 12.2}, "Mn": {"Vzz_1e21_V_per_m2": 1.61, "asymmetry": 0.08, "isotope": "55Mn", "quadrupole_coupling_size_MHz": 12.8, "highest_NQR_line_MHz": 3.85}, "Ga1": {"Vzz_1e21_V_per_m2": -0.96, "asymmetry": 0.77, "isotope": "69Ga", "quadrupole_coupling_size_MHz": 3.96, "highest_NQR_line_MHz": 2.17}, "Ga2": {"Vzz_1e21_V_per_m2": -0.99, "asymmetry": 0.71, "isotope": "69Ga", "quadrupole_coupling_size_MHz": 4.09, "highest_NQR_line_MHz": 2.21}, "Ga3": {"Vzz_1e21_V_per_m2": 1.36, "asymmetry": 0.05, "isotope": "69Ga", "quadrupole_coupling_size_MHz": 5.64, "highest_NQR_line_MHz": 2.82}, "Se1": {"Vzz_1e21_V_per_m2": -21.1, "asymmetry": 0.71}, "Se2": {"Vzz_1e21_V_per_m2": -15.5, "asymmetry": 0.5}, "Se3": {"Vzz_1e21_V_per_m2": -15.8, "asymmetry": 0.56}, "Se4": {"Vzz_1e21_V_per_m2": -20.9, "asymmetry": 0.69}}}, "structure": {"cell": {"a": 8.067, "b": 10.791, "c": 8.066, "beta": 90}, "sites": [["Hg", "2a", 0, 0, 0], ["Mn", "2b", 0, 0.4985, 0.5], ["Ga", "2a", 0, 0.497, 0], ["Ga", "2b", 0, 0.0012, 0.5], ["Ga", "4c", 0.2502, 0.7491, 0.2505], ["Se", "4c", 0.0056, 0.6317, 0.7598], ["Se", "4c", 0.0121, 0.1412, 0.2682], ["Se", "4c", 0.2334, 0.357, 0.0115], ["Se", "4c", 0.2389, 0.8667, 0.506]], "relaxed_in": "r²SCAN+rVV10", "starting_structure": "a guess, made by putting other elements into another crystal's structure, and relaxing or resizing it with learned potentials"}, "ground_state": {"method": "r²SCAN+rVV10", "program": "dft", "energy_above_hull_meV_per_atom": 0, "magnetic_order": "antiferromagnetic"}, "notes_on_the_results": {"notes": ["The remaining notes are on the crystal's structure and ground state.", "The ground state's band edges weren't searched for again with spin–orbit coupling, so its gap with that may be too wide."]}, "run_times": {"this_property": ["r²SCAN+rVV10 single point with electric field gradients (28 atoms, 64 k-points, spin-polarised): 4.0 min on 16 vCPUs (Intel Xeon)."]}}